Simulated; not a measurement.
{"formula": "Y2ScN3", "space_group": "P-3m1", "property": "point defect", "of": {"defect": "interstitial Y"}, "method": {"name": "r²SCAN supercell at one k-point, searched from several starting structures in PBEsol, corrected for its size, and set against HSE06's band edges", "program": "VASP 6.6.1, with our DFT code for the band edges and the permittivity, and pydefect 0.10.1 for the correction", "known_error": "This sort of defect wasn't checked systematically, but donors' levels deeper than 0.1 eV were 0.4 eV from measured ones on average, and anion vacancies' 0.6 eV; formation energies were 0.5 eV off for Schottky and Frenkel pairs, nearly all in halides, and a like calculation of neutral oxygen vacancies was 0.8 eV off."}, "notes": ["Charges from +3 to +1 were calculated, in a supercell of 54 atoms whose images lie 10.1 Å apart. There, at one mean-value k-point, away from Γ, VASP relaxed six defect structures with PBEsol, and then, with r²SCAN, the best at each charge that the defect held. A relaxation stops, often at its first step in the second functional, once it is predicted to gain under 4 meV more in the first or 8 meV in the second, and that gain is counted. One that runs out of steps may have up to 50 meV left. The size correction (after Kumagai and Oba) uses a static permittivity of 67 to 70 by axis.", "Only its likeliest places were calculated, so a lower one may have been missed. Only the nearest neighbours are listed, so longer bonds may be left out."], "caution": "Some of these results are doubtful; see the notes after them.", "values": {"host_band_gap_eV": 0.99, "stable_charges": [3, 2, 1, 0], "further_charges_may_be_stable": true, "transition_levels": [{"charges": "+3/+2", "above_valence_band_eV": 0.98, "below_conduction_band_eV": 0.01, "kind": "shallow donor"}, {"charges": "+2/+1", "above_valence_band_eV": 0.99, "below_conduction_band_eV": 0.0, "kind": "shallow donor"}, {"charges": "+1/0", "above_valence_band_eV": 0.99, "below_conduction_band_eV": 0.0, "kind": "shallow donor"}], "formation_energy_with_fermi_level_at_valence_band_top_eV": {"+3": 2.54, "+2": 3.52, "+1": 4.51, "0": 5.5}, "formation_energy_with_fermi_level_in_mid_gap_eV": 4.03, "growth_for_these_energies": {"favours_the_defect": "most", "chemical_potentials_from_elements_at_0_K_eV": {"Y": 0.0}, "in_equilibrium_with": ["the phases into which the crystal would decompose, in its place", "elemental Y"]}, "opposite_growth": {"chemical_potentials_from_elements_at_0_K_eV": {"Y": -2.89}, "in_equilibrium_with": ["the phases into which the crystal would decompose, in its place", "N₂ gas at 1000 K and 1 bar", "solid YN from the Materials Project"], "adds_to_formation_energy_eV": 2.89}}, "structure": {"cell": {"a": 3.373, "c": 8.256}, "sites": [["Y", "2d", "1/3", "2/3", 0.3266], ["Sc", "1a", 0, 0, 0], ["N", "1b", 0, 0, 0.5], ["N", "2d", "1/3", "2/3", 0.8458]], "relaxed_in": "r²SCAN", "starting_structure": "a calculated one from the Open Quantum Materials Database"}, "ground_state": {"method": "r²SCAN", "program": "our DFT code", "energy_above_hull_meV_per_atom": 51, "magnetic_order": "none"}, "notes_on_the_results": {"notes": ["Aligned by the mean electrostatic potential, HSE06's valence-band top lies 0.45 eV below r²SCAN's, and its conduction-band bottom 0.07 eV above r²SCAN's, whose gap is 0.46 eV with the supercell's settings. Unless it is said below, a deep level stays put while those edges move, so its depth changes by that edge's shift.", "The level (+3/+2) is shallow: no deeper state of its electron was found by a search that began in PBEsol, and a hydrogen-like model with a calculated band mass of 0.24 free-electron masses binds it by under 0.01 eV. The level (+2/+1) is shallow: no deeper state of its electron was found by a search that began in PBEsol, and a hydrogen-like model with a calculated band mass of 0.24 free-electron masses binds it by under 0.01 eV. The level (+1/0) is shallow: no supercell had that charge, and a hydrogen-like model with a calculated band mass of 0.24 free-electron masses binds it by under 0.01 eV.", "At a charge of +3, it has 4 N at 2.07 to 2.16 Å.", "These energies put the crystal 51 meV per atom above its competing phases of other formulas, so it is taken as level with them, which narrows the chemical potentials' range or fixes them.", "No run was made at a charge of 0, so a deeper state there isn't ruled out. No run was made at a negative charge, since the search stops where PBEsol shows no level of the defect's own for more electrons, so such a state isn't ruled out.", "N₂ is taken as no richer than at 1000 K and 1 bar, and all else is at 0 K. No growth is in equilibrium with so unstable a crystal. Its own atoms' chemical potentials are on average 0.05 eV higher than those that are used, and one element's may be many times that, which would shift the formation energies, but not the levels.", "The remaining notes are on the crystal's structure and ground state.", "In r²SCAN, a gap as narrow as this crystal's is often half the real one, or less."]}, "run_times": {"this_property": ["Our DFT code, r²SCAN single point (6 atoms, 144 k-points): 4 s on 4 vCPUs (Intel Xeon 6975P-C).", "Our DFT code, HSE06 single point with band energies (6 atoms, 243 k-points, bands at 1 k-point): 21 s on 16 vCPUs (AMD EPYC).", "Our DFT code, r²SCAN single point with band energies (6 atoms, 243 k-points, bands at 4 k-points): 7 s on 4 vCPUs (Intel Xeon Platinum 8488C).", "Our DFT code, r²SCAN DFPT Γ-point phonons, permittivity and Born charges with their ground state (6 atoms, 243 k-points, 1,125-point k-mesh for the density and further k-points of its own for the field's response): 87 s on 4 vCPUs (AMD EPYC 9R45).", "pydefect, finite-size charge corrections, 7 runs: 2 s each on 4 vCPUs, summing to 14 s.", "Its runs, timed or not, include those on the perfect crystal, and any on an element, but not those behind its hull of competing phases."]}}